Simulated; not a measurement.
{"material": "amorphous SiO₂/largely crystalline HfO₂ with an oxide layer of In", "family": "dipole layers between amorphous silica and largely crystalline hafnia", "design": {"dopant": "In", "codopant": null, "share": 50}, "added_cations_1e14_per_cm2": {"In": 7.26}, "method": "Learned potentials made this structure. NEP89 quenched the two films, and PET-MAD relaxed them, and then, with every mass set to 25 u, melted the middle of the stack at 5000 K, held it at 3200 K for 4.5 ps, cooled it to 1400 K in 9 ps and then to 100 K, and relaxed it. r²SCAN at 500 eV (PAW, Γ point, dipole correction) then relaxed it for up to 12 steps, towards 0.12 eV/Å. Atoms tagged 0 stayed where the potentials put them, and those tagged 2 moved as one body. The undoped stacks' and crystalline oxides' values were calculated beforehand in the DFT code, with the same PAW files. A threshold shift is the vacuum step of a blank, which is the same stack with a layer of HfO₂, less this stack's.", "check_against_measurements": "This method missed its check: for six elements, differences between mean shifts were 0.32 V off, where 0.25 was allowed and predicting no change gives 0.44. That supports a large change's direction, and not its size. The other quantities are unchecked. No measured shift was compared for In.", "limits": "There is no silicon channel, gate metal or fixed charge, and the layer was put at the interface by hand. The potentials have no explicit long-range electrostatics. PET-MAD's energies favour large dipoles more than r²SCAN's do, so it probably exaggerates differences between layers. The slab's free faces can set its gap. The melt's height is fixed by an assumed volume for each oxide, which the added thickness mostly repeats.", "note": "This is one small glass. Its step scatters from glass to glass by 0.6 to 1.2 V, depending on the layer, so only the mean of many is a prediction. A state's shares are as the DFT code divides it among the atoms, and another division would give other shares.", "zero_of_the_shifts": "The blank only adds HfO₂ to HfO₂, which should shift nothing, yet its vacuum step lies 0.26 ± 0.05 V from that of the stack with no layer, for an unknown cause. So the zero of these shifts is unsure by about that much, and those from the blank were mostly more negative than the measured ones. This layer's mean shift is negative from the blank and positive from the stack with no layer, so the calculation doesn't show which way it moves a threshold.", "threshold_shift_of_all_cells_V": {"mean": -0.026, "standard_error": 0.066, "cells": 124, "mean_from_the_stack_with_no_layer": 0.25}, "r2SCAN": {"vacuum_step_hafnia_less_silica_eV": -1.329, "slab_gap_eV": 2.99, "highest_filled_state_shares": {"O": 0.94, "Si": 0.0, "Hf": 0.04, "In": 0.01}, "lowest_empty_state_shares": {"O": 0.56, "Si": 0.01, "Hf": 0.06, "In": 0.36}, "threshold_shift_V": 0.039, "largest_force_left_eV_per_angstrom": 0.635, "dopants": {"In": {"effective_coordination_number": 4.74, "oxygen_bond_angstrom": 2.148, "share_of_its_oxygens_on_Si": 0.29, "share_of_its_oxygens_on_Hf": 0.82}}, "Si_O_Si_bridges": 44, "oxygens_on_one_Si": 9, "O_O_bonds": 0}, "structure_from_the_learned_potentials": {"cell_angstrom": [10.5, 10.5, 29.0], "elements": "O Si O Si O O O Si Si Si Si O O O O O O O Si O O O O O O O O Si Si O O O Si Si Si Si O O O O O Si O Si Si O O Si O O O Si Si Si O O Si O O O O O O O O O O Si Si O O Si O O O Hf Hf O O O O Hf Hf O O Hf O O O Hf Hf O Hf O O O O O O Hf Hf Hf O Hf Hf O O O O O O O O O Hf Hf Hf O O O O Hf Hf O O O Hf O O Hf O Hf Hf O Hf O O O O Hf O O O O In O In O In O In In O O O In O In O O O In O O", "tags": "00011100100010000111001100100010110000110000111000011111110011111011111012211122112222122111112111222211121111111112222122222211112121212212222211111111111111111111", "positions_angstrom": [[5.39, 8.342, 5.842], [2.246, 3.444, 5.926], [2.34, 6.485, 7.91], [3.658, 8.885, 10.915], [9.243, 5.284, 10.747], [6.563, 9.351, 12.897], [1.194, 2.421, 5.209], [0.856, 8.887, 6.425], [8.948, 4.16, 9.591], [4.861, 2.137, 6.541], [2.404, 6.354, 6.281], [0.125, 1.775, 7.534], [9.698, 9.237, 10.395], [1.341, 10.381, 5.987], [5.27, 7.155, 8.158], [6.27, 3.005, 6.553], [5.158, 4.375, 8.401], [3.439, 3.772, 10.151], [2.153, 1.024, 10.954], [6.767, 6.627, 13.453], [3.773, 2.955, 5.634], [7.704, 4.504, 8.437], [8.914, 0.036, 12.573], [3.327, 4.514, 12.849], [3.962, 6.274, 5.913], [1.108, 8.76, 8.022], [2.644, 8.1, 9.947], [6.443, 4.4, 7.406], [5.823, 9.786, 6.456], [7.312, 9.922, 5.867], [7.403, 10.398, 10.465], [1.628, 7.661, 5.686], [7.144, 5.041, 13.722], [6.948, 2.851, 11.394], [0.986, 2.712, 8.514], [5.941, 8.342, 9.014], [6.418, 5.698, 6.414], [5.719, 9.681, 8.085], [3.37, 10.493, 10.725], [0.185, 8.85, 13.045], [4.353, 1.982, 8.092], [0.433, 1.247, 6.03], [5.031, 0.62, 5.983], [8.786, 10.09, 6.42], [10.175, 9.819, 11.851], [5.171, 8.546, 10.407], [3.89, 4.118, 16.277], [1.553, 7.498, 8.924], [9.752, 8.802, 6.157], [9.444, 0.815, 5.568], [1.853, 4.984, 5.591], [2.67, 3.756, 11.58], [0.292, 5.711, 11.163], [6.777, 8.162, 14.046], [0.88, 0.309, 11.592], [2.571, 2.184, 12.005], [7.359, 0.032, 12.095], [5.728, 2.677, 10.352], [0.121, 3.906, 9.161], [8.699, 10.322, 8.035], [7.556, 8.182, 9.173], [6.861, 4.141, 12.39], [6.84, 1.544, 12.38], [0.562, 6.676, 9.858], [1.675, 1.732, 9.585], [2.088, 3.343, 7.525], [1.222, 4.372, 11.275], [8.39, 9.562, 9.462], [4.625, 3.135, 9.263], [8.304, 2.923, 10.464], [5.951, 9.561, 17.865], [5.295, 6.881, 6.556], [9.552, 0.962, 18.119], [7.723, 0.618, 23.787], [7.395, 9.368, 21.974], [4.519, 6.034, 19.56], [7.427, 0.73, 18.294], [4.421, 1.174, 15.619], [10.164, 0.623, 23.736], [4.866, 9.374, 21.778], [1.728, 8.764, 15.23], [10.34, 5.765, 19.609], [1.032, 4.118, 22.263], [2.472, 4.117, 23.789], [4.913, 7.623, 23.736], [8.868, 5.868, 23.363], [0.911, 4.043, 20.088], [7.723, 4.118, 23.791], [2.145, 2.368, 21.975], [10.085, 2.457, 19.69], [5.078, 6.0, 16.195], [0.427, 7.628, 20.161], [7.487, 4.17, 18.758], [6.038, 0.588, 20.074], [2.473, 0.617, 23.789], [7.672, 1.528, 16.394], [3.28, 9.308, 17.528], [1.061, 2.285, 17.98], [7.395, 2.37, 21.975], [3.617, 5.868, 23.364], [3.618, 9.367, 23.362], [6.282, 4.12, 22.264], [6.019, 4.123, 20.222], [4.618, 9.369, 19.56], [10.174, 9.397, 19.599], [2.145, 9.368, 21.974], [0.922, 3.577, 15.787], [3.514, 7.751, 19.913], [8.052, 2.245, 19.439], [10.374, 7.321, 16.076], [8.662, 6.201, 18.499], [8.868, 3.861, 17.186], [0.782, 9.142, 17.96], [8.992, 4.283, 20.052], [4.758, 2.438, 19.696], [1.032, 0.618, 22.263], [8.869, 2.369, 23.364], [10.164, 4.124, 23.733], [10.118, 2.375, 21.779], [6.028, 7.602, 19.94], [7.723, 7.618, 23.788], [1.033, 7.618, 22.261], [8.868, 9.368, 23.363], [2.472, 7.617, 23.787], [10.117, 9.377, 21.777], [10.116, 5.877, 21.777], [1.918, 7.597, 16.899], [7.055, 6.727, 16.355], [0.66, 0.62, 20.137], [10.132, 9.076, 14.968], [2.145, 5.867, 21.974], [9.844, 2.112, 16.443], [6.282, 7.618, 22.263], [3.596, 4.084, 19.266], [6.282, 0.618, 22.262], [5.872, 5.432, 18.067], [7.395, 5.867, 21.977], [10.164, 7.623, 23.733], [1.146, 5.878, 17.986], [3.618, 2.367, 23.365], [4.867, 2.374, 21.78], [4.913, 4.122, 23.735], [4.914, 0.62, 23.735], [4.866, 5.877, 21.779], [8.998, 5.785, 16.16], [3.482, 8.448, 12.439], [5.76, 2.634, 15.928], [3.782, 6.689, 17.578], [2.443, 4.326, 14.643], [3.575, 0.761, 19.383], [4.724, 9.77, 16.071], [1.964, 0.387, 18.113], [6.059, 4.513, 14.922], [8.176, 8.593, 14.752], [10.272, 0.487, 15.449], [2.18, 4.073, 17.667], [2.815, 6.38, 15.181], [2.048, 7.519, 13.474], [0.576, 6.378, 12.589], [5.964, 2.529, 18.073], [5.405, 8.134, 15.03], [7.224, 7.716, 18.192], [8.609, 4.88, 14.348], [8.321, 9.358, 18.944]]}, "structure_after_r2SCAN": {"cell_angstrom": [10.5, 10.5, 29.0], "elements": "O Si O Si O O O Si Si Si Si O O O O O O O Si O O O O O O O O Si Si O O O Si Si Si Si O O O O O Si O Si Si O O Si O O O Si Si Si O O Si O O O O O O O O O O Si Si O O Si O O O Hf Hf O O O O Hf Hf O O Hf O O O Hf Hf O Hf O O O O O O Hf Hf Hf O Hf Hf O O O O O O O O O Hf Hf Hf O O O O Hf Hf O O O Hf O O Hf O Hf Hf O Hf O O O O Hf O O O O In O In O In O In In O O O In O In O O O In O O", "tags": "00011100100010000111001100100010110000110000111000011111110011111011111012211122112222122111112111222211121111111112222122222211112121212212222211111111111111111111", "positions_angstrom": [[5.39, 8.342, 5.842], [2.246, 3.444, 5.926], [2.34, 6.485, 7.91], [3.681, 8.973, 10.827], [9.251, 5.263, 10.736], [6.665, 9.417, 12.867], [1.194, 2.421, 5.209], [0.856, 8.887, 6.425], [8.941, 4.148, 9.572], [4.861, 2.137, 6.541], [2.404, 6.354, 6.281], [0.125, 1.775, 7.534], [9.689, 9.348, 10.31], [1.341, 10.381, 5.987], [5.27, 7.155, 8.158], [6.27, 3.005, 6.553], [5.158, 4.375, 8.401], [3.338, 3.743, 10.021], [2.198, 0.996, 10.898], [6.998, 6.831, 13.2], [3.773, 2.955, 5.634], [7.704, 4.504, 8.437], [8.942, 0.348, 12.398], [3.412, 4.531, 12.67], [3.962, 6.274, 5.913], [1.108, 8.76, 8.022], [2.619, 8.11, 9.974], [6.443, 4.4, 7.406], [5.823, 9.786, 6.456], [7.312, 9.922, 5.867], [7.348, 10.453, 10.432], [1.628, 7.661, 5.686], [7.063, 5.212, 13.501], [6.907, 2.909, 11.331], [0.986, 2.712, 8.514], [5.941, 8.342, 9.014], [6.418, 5.698, 6.414], [5.719, 9.681, 8.085], [3.431, 10.552, 10.488], [-0.16, 8.872, 12.925], [4.353, 1.982, 8.092], [0.433, 1.247, 6.03], [5.031, 0.62, 5.983], [8.786, 10.09, 6.42], [10.118, 9.958, 11.744], [5.173, 8.525, 10.399], [3.454, 4.499, 15.69], [1.553, 7.498, 8.924], [9.752, 8.802, 6.157], [9.444, 0.815, 5.568], [1.853, 4.984, 5.591], [2.697, 3.714, 11.504], [0.303, 5.65, 11.127], [6.819, 8.239, 14.152], [1.037, 0.171, 11.632], [2.649, 2.147, 11.937], [7.341, 0.137, 12.066], [5.668, 2.688, 10.332], [0.121, 3.906, 9.161], [8.699, 10.322, 8.035], [7.552, 8.196, 9.179], [6.82, 4.292, 12.172], [6.775, 1.64, 12.35], [0.579, 6.657, 9.869], [1.575, 1.712, 9.609], [2.088, 3.343, 7.525], [1.183, 4.281, 11.335], [8.331, 9.609, 9.445], [4.598, 3.135, 9.226], [8.281, 2.911, 10.422], [5.538, 10.007, 17.109], [5.295, 6.881, 6.556], [9.088, 1.424, 17.342], [7.294, 1.13, 23.073], [6.966, 9.88, 21.26], [4.2, 6.498, 18.918], [6.996, 1.187, 17.559], [3.729, 1.476, 15.212], [9.734, 1.135, 23.022], [4.437, 9.886, 21.064], [1.819, 9.358, 14.845], [9.88, 6.245, 18.976], [0.603, 4.63, 21.548], [2.043, 4.629, 23.075], [4.484, 8.134, 23.022], [8.439, 6.38, 22.648], [0.464, 4.522, 19.365], [7.294, 4.63, 23.077], [1.716, 2.88, 21.261], [9.651, 2.956, 18.892], [4.661, 6.336, 15.559], [0.022, 8.155, 19.411], [7.084, 4.577, 18.128], [5.594, 1.064, 19.355], [2.044, 1.129, 23.075], [7.268, 2.122, 15.678], [2.894, 9.689, 17.115], [0.687, 2.715, 17.218], [6.966, 2.881, 21.261], [3.188, 6.379, 22.65], [3.189, 9.878, 22.648], [5.853, 4.631, 21.55], [5.606, 4.639, 19.517], [4.223, 9.829, 18.84], [9.764, 9.93, 18.858], [1.716, 9.88, 21.26], [0.376, 4.41, 15.268], [3.15, 8.172, 19.292], [7.615, 2.653, 18.79], [10.438, 7.651, 15.348], [8.386, 6.728, 17.708], [8.91, 4.206, 17.041], [0.272, 9.641, 17.079], [8.464, 4.813, 19.5], [4.313, 2.863, 18.998], [0.602, 1.13, 21.549], [8.44, 2.88, 22.65], [9.734, 4.635, 23.019], [9.688, 2.887, 21.064], [5.673, 8.101, 19.22], [7.294, 8.13, 23.074], [0.604, 8.13, 21.547], [8.439, 9.88, 22.649], [2.043, 8.129, 23.073], [9.688, 9.889, 21.063], [9.687, 6.389, 21.063], [1.716, 7.977, 16.487], [6.949, 7.14, 15.527], [0.204, 1.138, 19.401], [10.0, 9.615, 14.867], [1.716, 6.379, 21.26], [9.325, 2.654, 15.671], [5.853, 8.13, 21.549], [3.221, 4.57, 18.624], [5.853, 1.129, 21.548], [5.655, 5.981, 17.365], [6.966, 6.379, 21.262], [9.735, 8.135, 23.019], [0.798, 6.348, 17.435], [3.189, 2.879, 22.65], [4.438, 2.886, 21.066], [4.484, 4.634, 23.021], [4.484, 1.132, 23.021], [4.437, 6.389, 21.065], [9.158, 6.06, 15.72], [3.459, 8.732, 12.379], [5.074, 2.974, 15.309], [3.501, 7.067, 17.034], [1.92, 4.931, 14.024], [3.124, 1.294, 18.604], [4.054, 10.0, 15.283], [1.617, 0.892, 17.147], [5.783, 4.826, 14.506], [8.052, 9.21, 14.889], [10.344, 1.094, 14.96], [1.764, 4.511, 17.109], [2.638, 6.812, 14.756], [1.794, 7.995, 13.195], [0.663, 6.306, 12.574], [5.556, 2.99, 17.392], [5.136, 8.344, 14.656], [6.851, 8.182, 17.407], [8.412, 4.767, 14.263], [7.92, 9.83, 18.226]]}, "run_times": ["melt and quench of 2 cells with the learned potential PET-MAD, 64 runs (164 atoms): 2,241 to 4,167 s each on 4 vCPUs (AMD EPYC, Intel Xeon).", "r²SCAN relaxation, 127 runs (164 atoms): 98 to 1,196 s each on 16 vCPUs (AMD EPYC, Intel Xeon).", "HSE06 single point, 4 runs (164 atoms): 420 to 508 s each on 16 vCPUs (AMD EPYC)."]}